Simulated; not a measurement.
{"formula": "FrMgNiF6", "space_group": "Imma", "property": "altermagnetism and spin splitting", "method": {"name": "r²SCAN+U (U = 2.4 eV on Ni)", "program": "dft", "known_error": "Its classing of a given order agreed with a second analysis for all 137 antiferromagnets in our tests, so it is as sure as the calculated order and structure."}, "notes": ["The values leave out spin–orbit coupling.", "The remaining notes are on the crystal's structure and ground state.", "Nearly all the compounds of Fr from which the hull is built are copies of like elements' compounds, so a missing competing phase is likelier than usual.", "In our tests on five chlorides and bromides, the gap in r²SCAN with a U was up to 1.5 eV too narrow. We have tested no fluoride, whose gap may be several eV too narrow.", "r²SCAN+U can choose the wrong magnetic order, or give one to a crystal that really has none."], "structure": {"cell": {"a": 7.111, "b": 7.449, "c": 10.049}, "sites": [["Fr", "4e", 0, 0.25, 0.625], ["Mg", "4c", 0.25, 0.25, 0.25], ["Ni", "4a", 0, 0, 0], ["F", "4e", 0, 0.25, 0.322], ["F", "4e", 0, 0.25, 0.9331], ["F", "16j", 0.1824, 0.0537, 0.1203]], "relaxed_in": "r²SCAN+U (U = 2.4 eV on Ni)", "starting_structure": "a guess, made by putting other elements into another crystal's structure, with its cell estimated from like compounds, by learned potentials and a fit to DFT's volumes"}, "values": {"is_altermagnet": false, "largest_spin_moment_within_a_sphere_μB": 0.9, "best_other_order_less_best_altermagnet_meV_per_magnetic_atom": -0.7}, "ground_state": {"method": "r²SCAN+U", "program": "dft", "energy_above_hull_meV_per_atom": 12, "magnetic_order": "antiferromagnetic"}, "notes_on_the_results": {"notes": ["In the calculated order, spins are opposed in all of the Ni–Ni pairs at 3.72 Å. The real crystal's pattern can be another.", "It isn't an altermagnet, since a translation takes one spin's atoms to the other's, which makes the two spins' bands the same at every k-point. Of the orders that were searched, the best altermagnet lies 0.7 meV per Ni higher. That compares the best order of each sort on the structure and k-points of the search's rougher runs, and so leaves out what each gains by relaxing."]}}